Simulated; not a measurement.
{"formula": "RhPoCl", "space_group": "C2/m", "property": "one free layer's structure and bands, and the energy to peel it off the crystal", "method": {"name": "r²SCAN+rVV10, with HSE06 for the gap that is marked so", "program": "dft", "known_error": "In our tests its exfoliation energies lay within the wide scatter of measurements for three crystals and 35% under the one measurement for a fourth, the gaps of 11 monolayers were on average a fifth narrower than tunnelling spectra give on a substrate (which itself narrows them), and the ionisation energies of three dichalcogenides were within 0.15 eV of the usual values on a substrate, so that with the narrow gaps their affinities came out 0.4 to 0.6 eV too large, while wide-gap BN's ionisation energy was 1.5 eV too small. Those tests were all without HSE06."}, "notes": ["X lies along the layer's a, and Y along its b.", "The layer's other figures leave out spin–orbit coupling.", "The layer was relaxed with about 14 Å of vacuum between its images, keeping its symmetry, and wasn't tested for distortions or unstable vibrations. Its cell is converged to about 0.3% by its stress, with any steps made between relaxations in fixed cells.", "The space group and the ground state are the bulk crystal's, as are the sizes of the errors in the later notes, though their warnings about the method hold for the layer too.", "The remaining notes are on the crystal's structure and ground state.", "Nearly all the compounds of Po from which the hull is built are copies of like elements' compounds, so a missing competing phase is likelier than usual."], "caution": "Some of these results are doubtful; see the notes after them.", "values": {"exfoliation_energy_meV_per_Å2": 21.6, "exfoliation_energy_meV_per_atom": 91, "layer_band_gap_eV": 1.42, "layer_gap_is_direct": true, "layer_valence_top_at": "Y", "layer_conduction_bottom_at": "Y", "layer_band_gap_hse06_eV": 2.3, "layer_band_gap_with_spin_orbit_eV": 1.28, "layer_ionisation_energy_eV": 5.38, "layer_electron_affinity_eV": 3.96, "layer_magnetic_order": "none", "layer_thickness_between_outermost_nuclei_Å": 2.83, "layer_strain_when_freed_percent": {"least": -1.3, "greatest": -0.7}, "layer_spacing_in_the_crystal_Å": 5.75, "shortest_contact_between_layers_Å": 3.68}, "structure": {"free_layer": {"layer_group_in_its_standard_setting": "p2_1/m11", "cell": {"a": 3.72, "b": 6.653, "gamma": 90.0}, "columns": ["element", "x", "y", "height_Å"], "atoms": [["Rh", 0.75, 0.2607, -0.002], ["Rh", 0.25, 0.7393, 0.002], ["Po", 0.25, 0.0766, -1.414], ["Po", 0.75, 0.9234, 1.414], ["Cl", 0.75, 0.5753, -1.38], ["Cl", 0.25, 0.4247, 1.38]], "relaxed_in": "r²SCAN+rVV10"}, "bulk_crystal": {"cell": {"a": 13.296, "b": 3.745, "c": 6.741, "beta": 120.2}, "sites": [["Rh", "4i", 0.2505, 0, 0.2408], ["Po", "4i", 0.1285, 0, 0.4548], ["Cl", "4i", 0.368, 0, 0.0421]], "relaxed_in": "r²SCAN+rVV10", "starting_structure": "a guess, made by putting other elements into another crystal's structure, with its cell estimated from like compounds, by learned potentials and a fit to DFT's volumes"}}, "ground_state": {"method": "r²SCAN+rVV10", "program": "dft", "energy_above_hull_meV_per_atom": 0, "magnetic_order": "none"}, "notes_on_the_results": {"notes": ["Where the edges lie is less sure than the gap, since other valleys may come close.", "In HSE06, by the DFT code, at the same positions and without spin–orbit coupling, the layer's gap is 2.30 eV, direct or nearly so. The crystal's gap in HSE06 is 1.49 eV.", "In the DFT code's r²SCAN+rVV10, the layer's gap is 1.28 eV with spin–orbit coupling and 1.42 eV without.", "The shortest contact between the crystal's layers is Po–Cl, which may be partly a chemical bond, unlike those in the van der Waals crystals of our tests.", "The remaining notes are on the crystal's structure and ground state.", "In our tests on compounds of Rh, Ir, Pd, Pt or Au with oxygen or a halogen, so narrow a gap in r²SCAN+rVV10 was typically 45 to 65% narrower than HSE06's, which may itself be too wide."]}, "run_times": {"this_property": ["r²SCAN+rVV10 single point, 12 runs (6 atoms): from 31 s to 67 s (both of those: 315 k-points) on 4 vCPUs (Intel Xeon), summing to 8.9 min.", "r²SCAN+rVV10 single point (6 atoms, 315 k-points): 23 s on 16 vCPUs (Intel Xeon).", "r²SCAN+rVV10 relaxation in a fixed cell, 4 runs (6 atoms, 45 k-points, cell with vacuum): from 36 s (3 steps) to 72 s (6 steps) on 16 vCPUs (Intel Xeon), summing to 3.5 min.", "r²SCAN+rVV10 single point with band energies, 6 runs (6 atoms, 24 k-points, cell with vacuum): from 34 s to 57 s (both of those: bands at 51 k-points) on 4 vCPUs (Intel Xeon), summing to 4.1 min.", "HSE06 single point with band energies (6 atoms, 32 k-points, bands at 3 k-points, cell with vacuum): 30 s on 32 vCPUs (Intel Xeon).", "HSE06 single point with band energies (6 atoms, 108 k-points, bands at 7 k-points): 43 s on 16 vCPUs (Intel Xeon).", "r²SCAN+rVV10+SOC single point with band energies, 2 runs (6 atoms, 16 k-points, cell with vacuum): 46 s (with a search for the band edges over many further k-points) and 49 s (bands at 14 k-points) on 16 vCPUs.", "Together these used 2.8 vCPU-hours."]}}